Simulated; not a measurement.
{"material": "Fm-3m TiC(100) on P6₃/mmc Mo₂GaC(0001)", "family": "joints between two conductors", "design": {"substrate": "Mo2GaC", "film": "TiC", "fit": 1}, "method": "One abrupt interface between two stoichiometric slabs in vacuum, at 0 K, with the film strained to the substrate. Indices are on the axes of each space group's standard setting. Each crystal was relaxed beforehand in r²SCAN+rVV10 in VASP. The learned potential PET-MAD ranked its faces and endings, and with D3 chose the arrangement, and but for magnetic metals and some other magnets set the film's thinning and inner displacements and each slab's far face, which DFT holds as they are. r²SCAN+rVV10 in our DFT code (PAW, 480 eV, dipole correction) relaxed up to 6 Å on each side of the interface, and the same atoms of each slab alone, for up to three pairs of endings. The values are those of the pair with the highest work of separation less the cost of its two cuts, which is the potential's less what the bare slabs gain in DFT.", "check_against_measurements": {"summary": "The works were compared with published values for 30 pairs. The 6 pairs of solid elements, whose values rest on estimated surface energies, were 0.27 J/m² off (root mean square), but the 24 of a metal on a carbide, nitride or boride, mostly measured as liquid drops and then raised by 28% (the median by which the solid metals' calculated surface energies exceed their liquids' measured surface tensions), were 1.3 J/m² too high on average, and their differences hardly beat predicting none (1.15 against 1.26 J/m²). The work functions of 41 faces, nearly all of elements, were 0.31 eV off, and 0.11 eV too low on average. Works between other compounds, and the distance, are unchecked. About a fifth of the library was added after this comparison: most of its magnets, ordered alloys and semimetals, every crystal of over 24 atoms, and those with Pr, Nd or a noble gas.", "properties": {"work of separation": {"bar": "missed, with an error in a change of 1.18 J/m², against a bar of 0.45 and 1.44 for predicting no change", "least_change_taken_as_resolved": "1.45 J/m²"}, "contact potential": {"bar": "missed, with an error in a change of 0.41 eV, against a bar of 0.30 and 0.82 for predicting no change", "least_change_taken_as_resolved": "0.45 eV"}}}, "warnings": ["Nothing tests how far the two crystals would react in time, or whether this interface could be grown. Other faces, endings or oxygen contents can give very different values."], "substrate": {"formula": "Mo2GaC", "space_group": "P6_3/mmc", "lattice_lengths_A": [3.046, 3.046, 13.104], "face": "(0001)", "cells_in_the_ending": 1, "outer_planes_before_relaxing": "Mo, C at 1.2 Å, Mo at 2.3 Å", "on_the_relaxed_bare_face": "each element's outermost atom lies at a depth of 0.0 Å for Mo, 1.1 Å for C and 4.4 Å for Ga", "bare_work_function_eV": 4.76}, "film": {"formula": "TiC", "space_group": "Fm-3m", "lattice_lengths_A": [4.326, 4.326, 4.326], "face": "(100)", "cells_in_the_ending": 1, "outer_planes_before_relaxing": "TiC, TiC at 2.2 Å", "on_the_relaxed_bare_face": "each element's outermost atom lies at a depth of 0.0 Å for C and 0.1 Å for Ti", "note": "The lattice lengths are the unstrained crystal's, and the bare levels the strained film's.", "bare_work_function_eV": 4.62}, "fit": "5 cells of TiC(100) on 6 of Mo₂GaC(0001), with [011] along [11-20], in 48.2 Å² and 108 atoms; the film is strained by +3.5% and −0.4% in the plane and −0.5% along its normal", "values": {"work_of_separation_J_per_m2": 4.35, "shortest_distance_across_A": 2.15, "contact_potential_eV": -0.14}, "standard_errors": {}, "definitions": {"work_of_separation_J_per_m2": "The energy to part the interface into two relaxed slabs, with the film still strained.", "shortest_distance_across_A": "The shortest distance between an atom of the substrate and one of the film.", "contact_potential_eV": "The film's work function less the substrate's, on the bare faces that join."}, "search": ["the learned potential PET-MAD, with D3's dispersion, relaxed 32 placings of 2 pairs of endings, and has a work of separation of 5.25 J/m² for this one", "Mo₂GaC ends, before relaxing and in one cell of its face, in Mo, C at 1.2 Å, Mo at 2.3 Å", "TiC ends, before relaxing and in one cell of its face, in TiC, TiC at 2.2 Å"], "other_endings": [], "bonding": "shortest distance across 2.15 Å (C–Mo, the film's atom first); contacts within 1.17 times their covalent radii and 0.7 Å of both atoms' shortest: C–Mo 20.7 per nm² at 2.15–2.43 Å, Ti–Mo 12.4 per nm² at 2.54–2.78 Å", "structure": {"cell_A": [[3.046, 0.0, 0.0], [0.0, 15.828, 0.0], [0.0, 0.0, 38.4]], "symbols": "Ga Mo C Mo Ga Mo C Mo Ga Mo C Mo Ga Mo C Mo Ga Mo C Mo Ga Mo C Mo Ga Mo C Mo Ga Mo C Mo Ga Mo C Mo Ga Mo C Mo Ga Mo C Mo Ga Mo C Mo Ti C Ti C Ti C Ti C Ti C Ti C Ti C Ti C Ti C Ti C Ti C Ti C Ti C Ti C Ti C Ti C Ti C Ti C Ti C Ti C Ti C Ti C Ti C Ti C Ti C Ti C Ti C Ti C Ti C Ti C", "substrate_atoms": 48, "positions_from_the_learned_potential_A": [[0.0, 1.76, 7.25], [1.53, 0.89, 9.34], [3.05, 0.0, 10.5], [0.0, 1.76, 11.68], [1.52, 0.88, 13.78], [0.0, 1.73, 15.99], [0.0, 15.76, 17.24], [1.53, 0.88, 18.36], [1.53, 4.4, 7.25], [0.0, 3.52, 9.34], [1.52, 2.64, 10.5], [1.52, 4.4, 11.68], [0.0, 3.52, 13.78], [1.52, 4.41, 15.95], [1.52, 2.65, 17.16], [0.0, 3.62, 18.32], [0.0, 7.04, 7.25], [1.53, 6.16, 9.34], [3.05, 5.28, 10.5], [0.0, 7.04, 11.68], [1.52, 6.16, 13.78], [0.0, 6.99, 15.79], [3.05, 5.3, 17.12], [1.52, 6.41, 18.18], [1.53, 9.68, 7.25], [0.0, 8.8, 9.34], [1.52, 7.92, 10.5], [1.52, 9.68, 11.68], [0.0, 8.79, 13.78], [1.52, 9.69, 15.75], [1.52, 7.96, 16.84], [0.0, 8.78, 18.11], [0.0, 12.31, 7.25], [1.53, 11.44, 9.34], [3.05, 10.56, 10.5], [0.0, 12.32, 11.68], [1.52, 11.43, 13.78], [0.0, 12.34, 15.86], [0.0, 10.55, 16.89], [1.53, 11.2, 18.17], [1.53, 14.95, 7.25], [0.0, 14.08, 9.34], [1.52, 13.2, 10.5], [1.52, 14.95, 11.68], [3.05, 14.07, 13.78], [1.53, 14.96, 16.0], [1.52, 13.11, 17.11], [0.0, 13.88, 18.33], [0.01, 0.87, 31.06], [1.53, 2.46, 31.15], [1.53, 2.46, 28.98], [0.01, 0.87, 29.0], [0.01, 0.88, 26.85], [1.53, 2.46, 26.86], [1.53, 2.46, 24.74], [0.01, 0.87, 24.71], [0.01, 0.87, 22.62], [1.53, 2.44, 22.62], [1.53, 2.45, 20.61], [0.0, 0.88, 20.22], [0.01, 13.54, 31.06], [1.53, 15.12, 31.15], [1.53, 15.12, 28.98], [0.01, 13.54, 29.0], [0.01, 13.54, 26.85], [1.53, 15.12, 26.86], [1.53, 15.12, 24.73], [0.01, 13.53, 24.71], [0.01, 13.56, 22.61], [1.53, 15.14, 22.61], [1.53, 15.14, 20.59], [0.01, 13.62, 20.43], [0.01, 10.37, 31.06], [1.53, 11.95, 31.15], [1.53, 11.95, 28.98], [0.01, 10.37, 29.0], [0.01, 10.37, 26.85], [1.53, 11.95, 26.86], [1.53, 11.95, 24.71], [0.01, 10.36, 24.65], [0.01, 10.38, 22.56], [1.53, 11.94, 22.55], [1.53, 12.14, 20.53], [0.0, 10.4, 19.83], [0.01, 7.2, 31.06], [1.53, 8.79, 31.15], [1.53, 8.79, 28.98], [0.01, 7.2, 29.0], [0.01, 7.21, 26.85], [1.53, 8.79, 26.86], [1.53, 8.79, 24.69], [0.01, 7.22, 24.65], [0.01, 7.21, 22.56], [1.53, 8.79, 22.43], [1.53, 8.8, 20.36], [0.0, 7.16, 19.79], [0.01, 4.04, 31.06], [1.53, 5.62, 31.15], [1.53, 5.62, 28.98], [0.01, 4.04, 29.0], [0.01, 4.04, 26.85], [1.53, 5.62, 26.86], [1.53, 5.63, 24.71], [0.01, 4.05, 24.72], [0.01, 4.02, 22.62], [1.53, 5.64, 22.55], [1.53, 5.44, 20.54], [0.01, 3.96, 20.43]], "relaxed_positions_A": [[0.0, 1.76, 7.25], [1.53, 0.89, 9.34], [3.05, 0.0, 10.5], [0.0, 1.76, 11.68], [1.52, 0.88, 13.78], [0.0, 1.73, 15.97], [0.0, 15.77, 17.21], [1.52, 0.9, 18.33], [1.53, 4.4, 7.25], [0.0, 3.52, 9.34], [1.52, 2.64, 10.5], [1.52, 4.4, 11.68], [0.0, 3.52, 13.78], [1.52, 4.46, 15.97], [1.52, 2.68, 17.11], [0.0, 3.6, 18.31], [0.0, 7.04, 7.25], [1.53, 6.16, 9.34], [3.05, 5.28, 10.5], [0.0, 7.04, 11.68], [1.52, 6.16, 13.78], [0.0, 7.02, 15.78], [3.05, 5.3, 17.13], [1.52, 6.42, 18.22], [1.53, 9.68, 7.25], [0.0, 8.8, 9.34], [1.52, 7.92, 10.5], [1.52, 9.68, 11.68], [0.0, 8.79, 13.78], [1.52, 9.7, 15.75], [1.52, 7.95, 16.87], [0.0, 8.78, 18.14], [0.0, 12.31, 7.25], [1.53, 11.44, 9.34], [3.05, 10.56, 10.5], [0.0, 12.32, 11.68], [1.52, 11.43, 13.78], [0.0, 12.31, 15.86], [0.0, 10.55, 16.92], [1.52, 11.24, 18.18], [1.53, 14.95, 7.25], [0.0, 14.08, 9.34], [1.52, 13.2, 10.5], [1.52, 14.95, 11.68], [3.05, 14.07, 13.78], [1.52, 14.93, 16.0], [1.52, 13.12, 17.1], [0.0, 13.89, 18.33], [0.0, 0.86, 31.1], [1.53, 2.44, 31.19], [1.53, 2.44, 29.02], [0.0, 0.86, 29.04], [0.0, 0.86, 26.89], [1.53, 2.44, 26.9], [1.53, 2.45, 24.78], [0.0, 0.86, 24.76], [0.0, 0.85, 22.69], [1.53, 2.43, 22.65], [1.53, 2.41, 20.63], [0.0, 0.86, 20.22], [0.0, 13.52, 31.1], [1.53, 15.1, 31.19], [1.53, 15.11, 29.02], [0.0, 13.52, 29.04], [0.0, 13.52, 26.89], [1.53, 15.1, 26.9], [1.53, 15.1, 24.78], [0.0, 13.52, 24.75], [0.0, 13.55, 22.66], [1.53, 15.13, 22.65], [1.53, 15.13, 20.61], [0.0, 13.61, 20.47], [0.0, 10.36, 31.1], [1.53, 11.94, 31.19], [1.53, 11.94, 29.02], [0.0, 10.36, 29.04], [0.0, 10.36, 26.89], [1.53, 11.94, 26.9], [1.53, 11.94, 24.76], [0.0, 10.35, 24.7], [0.0, 10.36, 22.62], [1.53, 11.93, 22.59], [1.53, 12.13, 20.56], [0.0, 10.43, 19.88], [0.0, 7.19, 31.1], [1.53, 8.77, 31.19], [1.53, 8.78, 29.02], [0.0, 7.19, 29.04], [0.0, 7.19, 26.89], [1.53, 8.77, 26.9], [1.53, 8.77, 24.74], [0.0, 7.2, 24.7], [0.0, 7.18, 22.61], [1.53, 8.78, 22.47], [1.52, 8.8, 20.39], [0.0, 7.14, 19.84], [0.0, 4.03, 31.1], [1.53, 5.61, 31.19], [1.53, 5.61, 29.02], [0.0, 4.02, 29.04], [0.0, 4.03, 26.89], [1.53, 5.61, 26.9], [1.53, 5.61, 24.75], [0.0, 4.03, 24.76], [0.0, 4.01, 22.66], [1.53, 5.61, 22.58], [1.53, 5.39, 20.54], [0.0, 3.93, 20.46]], "largest_force_eV_per_A": 0.051}, "run_times": ["structure search with the learned potential PET-MAD and D3 (108 atoms): 163 s on 16 vCPUs (AMD EPYC).", "r²SCAN+rVV10 relaxation of a slab in our DFT code, 3 runs (48 to 108 atoms): 71 to 591 s each on 16 vCPUs (Intel Xeon).", "r²SCAN+rVV10 single point of a slab in our DFT code, 3 runs (48 to 108 atoms): 34 to 147 s each on 16 vCPUs (Intel Xeon)."]}